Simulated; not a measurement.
{"formula": "AgScO2", "space_group": "R-3m", "property": "point defect", "of": {"defect": "Zr on Sc's site"}, "method": {"name": "DD-RSH-CAM supercell at one k-point, with the atoms held where r²SCAN left them after a search in PBEsol, and corrected for its size", "program": "VASP 6.6.1, with our DFT code for the band gap and the permittivities, and pydefect 0.10.1 for the correction", "known_error": "Seventeen donors' levels were 0.19 eV from measured ones on average, but the six deeper than 0.1 eV were 0.4 off and the worst 1.7."}, "notes": ["Charges from +1 to −1 were calculated, in a supercell of 64 atoms whose images lie 9.7 Å apart. There, at one mean-value k-point, away from Γ, VASP relaxed ten defect structures with PBEsol, and then, with r²SCAN, the best at each charge that the defect held. A relaxation stops, often at its first step in the second functional, once it is predicted to gain under 4 meV more in the first or 8 meV in the second, and that gain is counted. One that runs out of steps may have up to 50 meV left. The size correction (after Kumagai and Oba) uses a static permittivity of 8.4 to 14.1 by axis.", "Where Zr has a partly filled d or f shell, its levels are less sure, since its structures and spins come from semilocal functionals, and a hybrid too can misplace such a shell.", "Each charge's spin was chosen at a k-point that splits degenerate levels, and in PBEsol unless another came close there, so a higher one may be the true one. Only the nearest neighbours are listed, so longer bonds may be left out.", "In our tests on nine oxides of Zn, Cd or main-group metals, DD-RSH-CAM's gap was always wider than the measured one, by 0.7 eV on average. So this gap may be too wide, and levels may lie nearer one edge or both than is given.", "The remaining notes are on the crystal's structure and ground state.", "r²SCAN puts Cu's and Ag's filled d levels too high, so such a compound's gap is typically 0.8 to 1.5 eV too narrow, and can close."], "caution": "Some of these results are doubtful; see the notes after them.", "structure": {"cell": {"a": 3.204, "c": 18.604}, "sites": [["Ag", "3a", 0, 0, 0], ["Sc", "3b", 0, 0, 0.5], ["O", "6c", 0, 0, 0.1116]], "relaxed_in": "r²SCAN", "starting_structure": "a calculated one from the Materials Project"}, "values": {"host_band_gap_eV": 4.24, "stable_charges": null, "transition_levels": [{"charges": "+1/-1", "above_valence_band_eV": null, "below_conduction_band_eV": null}]}, "ground_state": {"method": "r²SCAN", "program": "our DFT code", "energy_above_hull_meV_per_atom": 0, "magnetic_order": "none"}, "notes_on_the_results": {"notes": ["VASP then ran DD-RSH-CAM on two of the defect's structures and on the perfect cell, with the atoms held. Those are the states that were stable in r²SCAN or might become so, with any other spin that lay lowest in PBEsol but that neither of the two could hold, and the hybrid hasn't tested any other charge. The valence-band top is the perfect cell's highest level, moved by r²SCAN's step from its k-point to the true top, and the gap of 4.2 eV is DD-RSH-CAM's by our DFT code. DD-RSH-CAM's share of exact exchange falls from 100% at short range to 19% at long range, which is the inverse of the crystal's electronic permittivity, and is half way between at 0.3 Å.", "As the Fermi level rises through the gap, the defect's charge seems to go from +1 to −1. (+1/−1) isn't settled: at a charge of 0, the search for a trapped electron found only one that has at most a quarter of its orbital on any one atom, and whose depth this method can't give. Such a carrier can still be a small polaron that one atom shares with its neighbours. By r²SCAN or r²SCAN+rVV10, with the self-interaction taken out, most that we examined had over two thirds of their orbital on seven atoms. Whatever that state's energy, the charges +1 and −1 cross 3.84 eV above the valence-band top and 0.40 eV below the conduction-band bottom, so the donor level is at least that deep. The charge of −1 may not be stable at all, since the state at a charge of 0 may lie lower.", "Counting from the valence-band top, the study from r²SCAN's energies, in HSE06's gap of 3.5 eV, has (+1/−1) unsettled at 3.19 eV.", "At a charge of +1, it has 6 O at 2.10 Å, where Sc had 6 O at 2.11 Å. At a charge of −1, it has 6 O at 2.06 to 2.22 Å, where Sc had 6 O at 2.11 Å, and lies 0.3 Å off the site."]}, "run_times": {"this_property": ["Our DFT code, r²SCAN DFPT permittivity and Born charges with their ground state (4 atoms, 196 k-points, further k-points of its own for the field's response): 12 s on 4 vCPUs (AMD EPYC).", "Our DFT code, RPA@r²SCAN dielectric matrix at one q-point with its ground state (4 atoms, 16 k-points, 495 empty bands, 150 eV screening cutoff): 4 s on 4 vCPUs (AMD EPYC).", "Our DFT code, DD-RSH-CAM single point (4 atoms, 196 k-points): 16 s on 16 vCPUs (AMD EPYC).", "Our DFT code, DD-RSH-CAM's screened stand-in single point with band energies, 2 runs (4 atoms, 196 k-points): 18 s (bands at 1 k-point) and 23 s (bands at 2 k-points) on 16 vCPUs (AMD EPYC).", "Our DFT code, r²SCAN single point (4 atoms, 196 k-points): 5 s on 4 vCPUs (AMD EPYC).", "Our DFT code, HSE06 single point with band energies, 2 runs (4 atoms, 196 k-points): 13 s (bands at 1 k-point) and 21 s (bands at 2 k-points) on 16 vCPUs (AMD EPYC).", "Our DFT code, r²SCAN single point with band energies (4 atoms, 432 k-points, bands at 4 k-points): 6 s on 4 vCPUs (AMD EPYC).", "Our DFT code, r²SCAN DFPT Γ-point phonons, permittivity and Born charges with their ground state (4 atoms, 196 k-points, further k-points of its own for the field's response): 20 s on 4 vCPUs (AMD EPYC).", "pydefect, finite-size charge corrections, 15 runs: 3 to 4 s each on 4 vCPUs, summing to 52 s.", "Its runs, timed or not, include those on the perfect crystal, and the semilocal search for the defect's structures."]}}